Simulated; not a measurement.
{"formula": "AcHBr2", "space_group": "P6_3/mmc", "property": "band gap", "method": {"name": "HSE06, without phonons or spin–orbit coupling, but for the values that name the coupling", "program": "dft"}, "notes": ["The change that spin–orbit coupling makes to the gap is from HSE06 made self-consistent with it."], "values": {"band_gap_eV": 5.31, "gap_type": "direct", "valence_top_at": "Γ", "conduction_bottom_at": "Γ", "least_direct_gap_eV": 5.31, "band_gap_with_spin_orbit_eV": 5.29, "least_direct_gap_with_spin_orbit_eV": 5.29}, "structure": {"cell": {"a": 4.277, "c": 14.003}, "sites": [["Ac", "2b", 0, 0, 0.25], ["H", "2c", "1/3", "2/3", 0.25], ["Br", "4f", "1/3", "2/3", 0.6082]], "relaxed_in": "r²SCAN+rVV10", "starting_structure": "a guess, made by putting other elements into another crystal's structure, and relaxing or resizing it with learned potentials"}, "ground_state": {"method": "r²SCAN+rVV10", "program": "dft", "energy_above_hull_meV_per_atom": 0, "band_gap_eV": 4.73, "band_gap_with_spin_orbit_eV": 4.72, "magnetic_order": "none"}, "notes_on_the_results": {"on_the_method": {"known_error": "In our tests on ten ionic halides to which it gave 4 to 6 eV, HSE06 was 1.1 to 2.6 eV narrower than the measured band gap."}}, "run_times": {"this_property": ["HSE06 single point with band energies, 2 runs (8 atoms): 16 s (32 k-points, bands at 1 k-point) and 20 s (50 k-points, bands at 4 k-points) on 16 vCPUs (Intel Xeon).", "HSE06+SOC single point with band energies (8 atoms, 32 k-points, bands at 1 k-point): 3.5 min on 32 vCPUs (Intel Xeon).", "Together these used 2.0 vCPU-hours."]}}